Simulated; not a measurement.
{"formula": "Ba2LuSbO6", "space_group": "Fm-3m", "property": "elastic stiffness", "method": {"name": "r²SCAN, from the stresses under strains of about 1% with the atoms relaxed, at 0 K", "program": "dft", "known_error": "In our tests of r²SCAN on semiconductors and insulators without moments, the bulk modulus was typically 6% from the measured one (167 crystals), and the shear modulus 4%, mostly too high (57)."}, "notes": ["The constants are the independent ones, in Voigt's notation.", "The first three moduli are a polycrystal's, as Hill's means of Reuss's and Voigt's bounds, and they give the sound speeds and the Debye temperature. The hydrostatic bulk modulus is a single crystal's, in the limit of zero pressure. The minimum conductivity is Cahill's estimate of what vibrations alone would carry in the same solid fully disordered, at high temperature, and isn't the crystal's.", "An elastically stable crystal can still have unstable vibrations.", "The values leave out spin–orbit coupling.", "The remaining notes are on the crystal's structure and ground state.", "The gap in r²SCAN is typically 20 to 30% too narrow, by our tests."], "caution": "The crystal's structure or ground state is in some doubt; see the notes after the results.", "structure": {"cell": {"a": 8.365}, "sites": [["Ba", "8c", 0.25, 0.25, 0.25], ["Lu", "4a", 0, 0, 0], ["Sb", "4b", 0.5, 0.5, 0.5], ["O", "24e", 0.2617, 0, 0]], "relaxed_in": "r²SCAN", "starting_structure": "a calculated one from the Materials Project"}, "values": {"bulk_modulus_GPa": 149, "shear_modulus_GPa": 94.2, "young_modulus_GPa": 234, "poisson_ratio": 0.24, "elastically_stable": true, "elastic_constants_GPa": {"C11": 291, "C12": 78.2, "C44": 86.8}, "density_g_per_cm3": 7.57, "hydrostatic_bulk_modulus_GPa": 149, "bulk_modulus_bounds_GPa": [149, 149], "shear_modulus_bounds_GPa": [93.8, 94.7], "universal_anisotropy_index": 0.05, "bulk_over_shear_modulus": 1.58, "young_moduli_along_x_y_z_GPa": [258, 258, 258], "linear_compressibilities_along_x_y_z_per_TPa": [2.23, 2.23, 2.23], "longitudinal_sound_speed_km_per_s": 6.02, "transverse_sound_speed_km_per_s": 3.53, "mean_sound_speed_km_per_s": 3.91, "debye_temperature_K": 476, "minimum_lattice_thermal_conductivity_W_per_m_K": 1.2}, "ground_state": {"method": "r²SCAN", "program": "dft", "energy_above_hull_meV_per_atom": 0, "magnetic_order": "none"}, "notes_on_the_results": {"notes": ["The remaining notes are on the crystal's structure and ground state.", "Learned potentials relaxed some other structures of this formula and put them higher, and DFT didn't calculate them, so one may still be lower."]}, "run_times": {"this_property": ["r²SCAN relaxation in a fixed cell for the elastic constants, 2 runs (10 atoms, 5×5×5 k-mesh, 3 steps): 15 s each on 4 vCPUs (AMD EPYC)."]}}